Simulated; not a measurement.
{"formula": "Li3UO4", "space_group": "I4/mmm", "property": "dielectric response", "method": {"name": "r²SCAN+U (U = 1 eV on uranium) finite displacements for the vibrations and the Born charges, by forces and Berry phases, and HSE06 perturbation theory for the electronic permittivity, at 0 K, in its magnetic order and averaged over that order's domains", "program": "dft", "known_error": "In our tests of this method on magnetic insulators in which HSE06 gave a value, most of them with a U, the electronic permittivity was typically 5% from the measured one (12 crystals, whose mean errors reached 10%), and the static one typically 7% (15, many measured at room temperature, whose mean errors reached 21%)."}, "notes": ["Perturbation theory here doesn't take r²SCAN with spin, so the electronic permittivity is HSE06's, on the same structure.", "The indices and the reflectance, at normal incidence, hold well below the gap and above the vibrations, and the polarisability is by Clausius and Mossotti's relation. A single permittivity is a mean over directions, and the single index and the reflectance follow from the mean electronic permittivity. The principal indices are listed lowest first, and the birefringence is their spread.", "Tensors have x along a and y in the plane of a and b, and a Born tensor is that of the atom at its site's listed position, with a row for each direction of the field. An element's sites are numbered in the structure's order.", "The listed frequencies are harmonic, at Γ and transverse, with each degenerate set given once. Stability away from Γ wasn't calculated.", "The values leave out spin–orbit coupling.", "The remaining notes are on the crystal's structure and ground state.", "The ground state's moments on uranium are the spins alone, without the orbital moments that spin–orbit coupling brings. The real moments on uranium, and their order, may be quite different, or they may vanish.", "In our tests on UO₂, CeO₂ and CeF₃, the gap in r²SCAN+U was about 1 to 3 eV too narrow (against the measured gaps in Chen and Kaltsoyannis, J. Phys. Chem. C 126, 11426, 2022; Lukens et al., Chemical Science, 2023; and Itoh et al., Journal of Luminescence, 2009).", "With spin–orbit coupling a gap in r²SCAN+U is usually too narrow, so it needn't be nearer the real one than the gap without.", "r²SCAN+U can choose the wrong magnetic order, or give one to a crystal that really has none."], "values": {"static_permittivity": 20.1, "electronic_permittivity": 3.79, "ionic_permittivity": 16.3, "refractive_index": 1.95, "principal_refractive_indices": [1.942, 1.942, 1.956], "birefringence": 0.014, "reflectance_below_the_gap": 0.103, "electronic_polarisability_Å3_per_formula_unit": 9.63, "static_permittivity_tensor": [[22.3, 0, 0], [0, 22.3, 0], [0, 0, 15.8]], "electronic_permittivity_tensor": [[3.77, 0, 0], [0, 3.77, 0], [0, 0, 3.82]], "born_charges_e": [{"site": "Li1", "mean": 1.18, "tensor": [[1.1, 0, 0], [0, 1.1, 0], [0, 0, 1.35]]}, {"site": "Li2", "mean": 1.05, "tensor": [[1.04, 0, 0], [0, 1.04, 0], [0, 0, 1.09]]}, {"site": "U", "mean": 5.47, "tensor": [[5.36, 0, 0], [0, 5.36, 0], [0, 0, 5.69]]}, {"site": "O1", "mean": -2.45, "tensor": [[-4.75, 0, 0], [0, -1.27, 0], [0, 0, -1.32]]}, {"site": "O2", "mean": -1.94, "tensor": [[-1.26, 0, 0], [0, -1.26, 0], [0, 0, -3.29]]}], "infrared_active_frequencies_cm-1": [165, 181, 189, 262, 321, 369, 427, 462, 592], "permittivity_that_each_adds": [8.49, 1.77, 0.73, 0.02, 1.54, 0.17, 0.02, 2.91, 0.67], "other_optical_frequencies_cm-1": [180, 327, 389, 426, 602], "highest_polar_longitudinal_frequency_cm-1": 788}, "structure": {"cell": {"a": 4.473, "c": 8.368}, "sites": [["Li", "2a", 0, 0, 0], ["Li", "4d", 0, 0.5, 0.25], ["U", "2b", 0, 0, 0.5], ["O", "4c", 0, 0.5, 0], ["O", "4e", 0, 0, 0.2601]], "relaxed_in": "r²SCAN+U (U = 1 eV on uranium)", "starting_structure": "a calculated one from the Materials Project"}, "ground_state": {"method": "r²SCAN+U", "program": "dft", "energy_above_hull_meV_per_atom": 0, "magnetic_order": "antiferromagnetic"}, "notes_on_the_results": {"notes": ["Of the 16.3 that the ions add to the mean permittivity, 8.49 comes from the vibration at 165 cm⁻¹ (kinetic energy 74% O and 21% Li), 2.91 from that at 462 cm⁻¹ (91% O) and 1.77 from that at 181 cm⁻¹ (88% Li). The polar vibrations' mean frequency, weighted by what each adds and taken over inverse squares, is 198 cm⁻¹.", "The lowest optical vibration's kinetic energy is 74% O and 21% Li, and the highest one's 100% O.", "The structure's symmetry forbids piezoelectricity.", "For comparison, the crystal was relaxed again and calculated wholly in PBEsol, with a U of 4 eV on uranium. Its volume there is 0.1% smaller. Its gap on the k-mesh is then 3.34 eV. That gives a mean electronic permittivity of 4.14 and a static one of 20.5, with the lowest vibration at 160 cm⁻¹. That relaxation, and any run in PBEsol with phonons or Berry phases, count in this record's times, but not in its values."]}, "run_times": {"this_property": ["r²SCAN+U finite-difference Γ-point phonons with their ground state (16 atoms, 108 k-points, spin-polarised): 9.1 min on 16 vCPUs (Intel Xeon).", "r²SCAN+U single point with Berry-phase polarisation, 5 runs (16 atoms, 180 k-points, spin-polarised): 59 s to 1.8 min each on 4 vCPUs (Intel Xeon), summing to 7.8 min.", "r²SCAN+U single point with Berry-phase polarisation, 7 runs (16 atoms, 180 k-points, spin-polarised): 28 to 84 s each on 16 vCPUs, summing to 6.5 min.", "HSE06 single point (16 atoms, 32 k-points, spin-polarised): 61 s on 16 vCPUs (Intel Xeon).", "HSE06 DFPT permittivity and Born charges with their ground state (16 atoms, 32 k-points, spin-polarised): 8.9 min on 16 vCPUs (Intel Xeon).", "PBEsol+U single point, 5 runs (16 atoms, spin-polarised): from 6 s (60 k-points) to 15 s (216 k-points) on 4 vCPUs (AMD EPYC), summing to 43 s.", "PBEsol+U search for the lowest filling of the orbitals, 2 runs (16 atoms, 3×3×3 k-mesh, spin-polarised, light settings): 4 to 5 s each on 4 vCPUs (AMD EPYC).", "PBEsol+U relaxation (16 atoms, 60 k-points, spin-polarised, 5 steps): 20 s on 4 vCPUs (AMD EPYC).", "PBEsol+U single point with band energies (16 atoms, 216 k-points, bands at 76 k-points, spin-polarised): 10 s on 16 vCPUs (AMD EPYC).", "PBEsol+U single point with band energies (16 atoms, 216 k-points, bands at 8 k-points, spin-polarised): 16 s on 4 vCPUs (AMD EPYC).", "PBEsol+U DFPT Γ-point phonons, permittivity and Born charges with their ground state (16 atoms, 60 k-points, spin-polarised): 2.4 min on 16 vCPUs (Intel Xeon).", "Together these used 8.1 vCPU-hours."]}}